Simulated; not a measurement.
{"formula": "ZnAuF6", "space_group": "P2_1/c", "property": "Bader charges", "method": {"name": "r²SCAN, with Bader's analysis of the density", "program": "our DFT code", "known_error": "In our tests on over 100 crystals, our DFT code's and VASP's mean charges of an element differed by 0.01 e in the median, and by about 0.3 e at most, in perchlorates, where our DFT code's match a calculation with all the electrons."}, "notes": ["Sites are numbered by element in the order of the structure's list, and are given only where an element's atoms differ by 0.05 e or more.", "A Bader charge is not an oxidation state: in a salt it's usually smaller, and in an alloy it also counts how the atoms share the space.", "Our own script averages the atoms' charges, and gives any maximum of the density on a bond between two like atoms of a non-metal or metalloid to those atoms.", "The values leave out spin–orbit coupling.", "The remaining notes are on the crystal's structure and ground state.", "r²SCAN can choose the wrong magnetic order, or give one to a crystal that really has none."], "caution": "The crystal's structure or ground state is in some doubt; see the notes after the results.", "values": {"mean_charges_e": {"Zn": 1.59, "Au": 1.93, "F": -0.59}, "charges_of_unlike_sites_e": {"F1": -0.62, "F2": -0.57, "F3": -0.57}, "mean_basin_volumes_Å3": {"Zn": 8.5, "Au": 13.2, "F": 14.1}}, "structure": {"cell": {"a": 5.245, "b": 5.422, "c": 9.04, "beta": 123.32}, "sites": [["Zn", "2a", 0, 0, 0], ["Au", "2d", 0.5, 0, 0.5], ["F", "4e", 0.0963, 0.2009, 0.4319], ["F", "4e", 0.2749, 0.6915, 0.4404], ["F", "4e", 0.3783, 0.0433, 0.2552]], "relaxed_in": "r²SCAN", "starting_structure": "a calculated one from the Alexandria database"}, "ground_state": {"method": "r²SCAN", "program": "our DFT code", "energy_above_hull_meV_per_atom": 55, "magnetic_order": "antiferromagnetic"}, "notes_on_the_results": {"notes": ["The remaining notes are on the crystal's structure and ground state.", "Without a U, the gap in r²SCAN of a compound with moments on an open d shell can be several times too narrow."]}, "run_times": {"this_property": ["Our DFT code, r²SCAN single point with Bader charges (32 atoms, 96 k-points, spin-polarised): 73 s on 16 vCPUs (AMD EPYC)."]}}